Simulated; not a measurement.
{"formula": "NaBeAsO4", "space_group": "I-4", "property": "Bader charges", "method": {"name": "r²SCAN, with Bader's analysis of the density", "program": "our DFT code", "known_error": "In our tests on over 100 crystals, our DFT code's and VASP's mean charges of an element differed by 0.01 e in the median, and by about 0.3 e at most, in perchlorates, where our DFT code's match a calculation with all the electrons."}, "notes": ["A Bader charge is not an oxidation state: in a salt it's usually smaller, and in an alloy it also counts how the atoms share the space.", "Our own script averages the atoms' charges, and gives any maximum of the density on a bond between two like atoms of a non-metal or metalloid to those atoms.", "The remaining notes are on the crystal's structure and ground state.", "The gap in r²SCAN is typically 20 to 30% too narrow, by our tests."], "structure": {"cell": {"a": 4.886, "c": 7.059}, "sites": [["Na", "2a", 0, 0, 0], ["Be", "2c", 0, 0.5, 0.25], ["As", "2b", 0, 0, 0.5], ["O", "8g", 0.1403, 0.2514, 0.3684]], "relaxed_in": "r²SCAN", "starting_structure": "a calculated one from the Alexandria database"}, "values": {"mean_charges_e": {"Na": 0.9, "Be": 1.77, "As": 2.88, "O": -1.39}, "mean_basin_volumes_Å3": {"Na": 8.6, "Be": 1.4, "As": 7.6, "O": 16.6}}, "ground_state": {"method": "r²SCAN", "program": "our DFT code", "energy_above_hull_meV_per_atom": 0, "magnetic_order": "none"}, "run_times": {"this_property": ["Our DFT code, r²SCAN single point with Bader charges (7 atoms, 432 k-points): 14 s on 4 vCPUs (Intel Xeon)."]}}